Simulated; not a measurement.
{"property": "formation energy and charge levels of a defect in a 2D semiconductor or insulator", "host": "monolayer GeSe (puckered)", "formula": "GeSe", "defect": "C on a site of Ge", "symbol": "C_Ge", "series": ["Atoms on a site of Ge, in monolayer GeSe, with what is put in changing", "Monolayers with C on the site of a cation, with the host changing"], "method": "Plane-wave PAW DFT in our DFT code, on a free-standing monolayer that repeats only in its plane, with no symmetry and no vibrations. r²SCAN+rVV10 made 98 rough relaxations in a cell of 48 sites at one k-point, from different sites, remade bonds, random moves and net spins, and from the lowest neutral shapes among 120 relaxations in a learned potential. The search had no starts from the learned potential PET-MAD. In 3,051 other cases its starts gave a neutral form over 0.1 eV (4% of a typical gap) below the other first starts' in 1.0%, and such a form of another defect in 2.4%. That test covered only neutral states. r²SCAN+rVV10 relaxed the lowest few at each charge in the main cell of 100 sites at Γ, and HSE06, which has no dispersion here, relaxed the lowest few of those, and each charge's shape at the next. r²SCAN+rVV10 also tried HSE06's lowest. rev-vdW-DF2 relaxed only r²SCAN+rVV10's lowest, or failing that HSE06's. Each of these three functionals has its own lattice, which is held. Forces were brought under 0.025 eV/Å. The charges from −2 to +2 were tried. The screened hybrid is a single point on HSE06's structure. It is r²SCAN with a share of exact exchange that follows the sheet's calculated screening, from 8% at short range to 100% at long range. Spin–orbit coupling is only in the values that name it, which are single points with any moment along the normal. Each listed charge's lowest state in the main cell was tested by our DFT code's search for lower electronic states. A charged cell is corrected to a lone defect by our own form of the dielectric-slab correction (after Komsa and others, Phys. Rev. X 4, 031044), with r²SCAN+rVV10's static polarisabilities and the far atoms' potentials.", "lab_check_and_known_error": "This kind missed its lab check for levels, sites and ionisation energies, and passed it for the type of doping. The levels were measured by tunnelling in Mo and W dichalcogenides on substrates, while these sheets are free, and are themselves uncertain by 0.1 to 0.35 eV. With spin–orbit shifts added, HSE06's one-electron levels missed 21 measured depths by 0.30 eV on average (14% of the gap, against a mark of 10%), mostly by being shallower, and ordered 87% of clearly different pairs rightly. Its charge transition levels missed 12 by 0.29 eV (15%), the screened hybrid's by 0.27 (14%), and both ordered only 55% rightly. HSE06 had the measured type of doping in 24 of 26 cases, and the site, shape or spin in 10 of 14, some of them measured on thicker crystals, and two hosts' ionisation energies missed by 3% on average. Before doubtful measurements were set aside those were 25 of 29, 10 of 15 and, for three hosts, 6%. No formation energy was checked against a measurement. In r²SCAN+rVV10, and mostly in Mo and W dichalcogenides, a cell about twice as large moved formation energies and levels by 0.02 eV on average (under 1% of the mean energy or gap), though a shallow carrier's can move by 0.2. In that functional VASP repeated 49 formation energies to 0.02 eV on average (0.7% of their mean size), and 99 levels to under 0.01 eV (0.3% of the gap). In 59 cases from across this kind, a search with three times the starts found an HSE06 state that was over 0.1 eV lower (4% of a typical gap) at 10 of 195 charges, by up to 0.85 eV, though at none in a Mo or W dichalcogenide.", "definitions": "A defect counts as named while its guests stay near their sites and no other atom leaves its own by most of a bond. Other defects of the same atoms, such as swaps, weren't searched in full. Charge transition levels are thermodynamic, between the lowest shapes and spins found at each charge, and include the weakly screened energy of charging a sheet in vacuum. Of the band gaps, only the screened hybrid's and G₀W₀'s have that energy too, so a level just beyond another method's edge (a negative depth) can be inside a free sheet's gap. The screened hybrid's depths can be a few tenths of an eV too large, as its gap is mostly wider than G₀W₀'s and lacks spin–orbit coupling. A substrate or a dielectric would narrow the gap, and make donors and acceptors shallower. A carrier spreads over the cell if its mean weight on the outer half of the atoms is over 60% of that on all. A charge that is only such a carrier isn't counted, and a method that doesn't hold a charge has no value for its levels. A defect that is positive at mid-gap acts as a donor, and one that is negative as an acceptor, while a neutral one may still be a deep trap. There two charges are given where a level lies within 0.1 eV, and a neutral defect's spread carrier counts as given up. The screening length is 2π times the in-plane polarisability. One-electron levels are Kohn–Sham eigenvalues above that method's valence band, aligned by the far atoms with no charge correction. They're among the ten bands on either side of the last filled one, less those that spread over the cell. Without spin or spin–orbit coupling each holds two electrons. HSE06's solid reservoirs have r²SCAN+rVV10's cells, which are scaled to its own minimum unless they hold layers, chains or molecules. In a limit that is rich in one of the host's elements, the monolayer sets the other's, and no further compound is considered. A method in which the monolayer is unstable against its elements has no such limits. Heights count from the bent sheet, and nearest atoms are in Å from the defect's middle, with z along the normal. Moments are Hirshfeld's. A small v is a vacancy.", "notes": ["In r²SCAN+rVV10 neutral C_Ge is metastable, since the same atoms are lower as another defect, which is described at the end. No barrier between them was calculated, and no other neutral value is of that form.", "C_Ge(+2) fits the model of its charge poorly, so its correction is less sure.", "C_Ge(-2) bends or strains the whole cell, so its energy depends on the cell's size.", "C_Ge(-2) fits the model of its charge poorly, so its correction is less sure.", "At the charge -2 the atoms ended as another defect than HSE06's, or didn't settle, in rev-vdW-DF2, so those values are left out."], "host_values": {"lattice_constants_Å": {"HSE06": [3.798, 4.605], "r²SCAN+rVV10": [3.765, 4.633], "rev-vdW-DF2": [3.96, 4.285]}, "bonds_in_HSE06_Å": {"Ge–Se": [2.52, 2.57]}, "band_gap_eV": {"HSE06": 1.91, "screened hybrid": 2.65, "r²SCAN+rVV10": 1.61, "rev-vdW-DF2": 1.19, "r²SCAN+rVV10 with spin–orbit coupling": 1.57, "G₀W₀ from r²SCAN, on HSE06's structure": 2.65}, "valence_band_from_the_vacuum_eV": {"HSE06": -5.12, "screened hybrid": -5.51, "r²SCAN+rVV10": -4.99, "rev-vdW-DF2": -4.71, "r²SCAN+rVV10 with spin–orbit coupling": -4.97}, "static_screening_length_in_r²SCAN+rVV10_Å": 46.0, "carriers_trapped_by_the_perfect_sheet": {"about": "In the same cells and methods, the sheet with no defect was searched for a pair of holes or of electrons that traps itself, from joined atoms and broken bonds, and in HSE06 for a single carrier, from a few distortions. A positive depth means that they are lower trapped than in the band, and a negative one that the state is metastable. No barrier to trapping was calculated, and none of this was checked against a measurement.", "states": [{"carriers": "an electron", "structure_in_HSE06": "No bond is made or broken. The largest moment is 0.23 μB, on Ge.", "transition": "(0/-1)", "below_the_conduction_band_eV": {"HSE06": -0.34, "screened hybrid": 0.04}}, {"carriers": "two electrons", "structure_in_HSE06": "Of the host's atoms, these have drawn together: Ge–Ge from 3.94 to 2.61 Å, Ge–Se from 3.45 to 2.61 Å and Ge–Se from 3.45 to 2.74 Å. Of the host's atoms, these have drawn apart: Ge–Se from 2.57 to 3.12 Å, Ge–Se from 2.57 to 3.16 Å and Ge–Se from 2.57 to 3.47 Å. The sheet bends by 0.3 Å across the cell.", "transition": "(0/-2)", "below_the_conduction_band_eV": {"HSE06": -0.17, "screened hybrid": 0.22, "r²SCAN+rVV10": -0.33}}]}, "formation_energy_eV_per_formula_unit": {"HSE06": -0.36, "r²SCAN+rVV10": -0.17, "rev-vdW-DF2": -0.29}}, "formation_energy_when_neutral_eV": {"caution": "Some of these results are doubtful; see the notes after them.", "from graphite and diamond-structure Ge": {"HSE06": 3.84, "r²SCAN+rVV10": 3.83, "rev-vdW-DF2": 3.96}, "on the two limits": "They are lower bounds, since a guest's own compounds with the host's elements may form first, which can raise them by several eV.", "Ge-rich, with C from graphite": {"HSE06": 3.84, "r²SCAN+rVV10": 3.83, "rev-vdW-DF2": 3.96}, "Se-rich, with C from graphite": {"HSE06": 3.48, "r²SCAN+rVV10": 3.67, "rev-vdW-DF2": 3.67}, "notes_on_the_results": {"caution": ["At the charge 0 the same atoms were 0.2 eV lower as another defect, in r²SCAN+rVV10, which isn't counted."]}}, "charge_with_the_Fermi_level_at_mid_gap": {"HSE06": "0 or -1", "screened hybrid": "-1", "r²SCAN+rVV10": "0 or -1", "rev-vdW-DF2": "0 or -1"}, "charges_stable_within_the_gap": {"HSE06": [1, 0, -1, -2], "screened hybrid": [1, 0, -1, -2]}, "charge_transition_levels": [{"transition": "(+2/+1)", "caution": "Some of these results are doubtful; see the notes after them.", "from_the_vacuum_eV": {"HSE06": -5.69, "screened hybrid": -5.83, "r²SCAN+rVV10": -5.71, "rev-vdW-DF2": -5.25, "r²SCAN+rVV10 with spin–orbit coupling": -5.71}, "above_the_valence_band_eV": {"HSE06": -0.57, "screened hybrid": -0.32, "r²SCAN+rVV10": -0.72, "rev-vdW-DF2": -0.54, "r²SCAN+rVV10 with spin–orbit coupling": -0.74}, "below_the_conduction_band_eV": {"HSE06": 2.48, "screened hybrid": 2.97, "r²SCAN+rVV10": 2.33, "rev-vdW-DF2": 1.73, "r²SCAN+rVV10 with spin–orbit coupling": 2.3}, "notes_on_the_results": {"caution": ["The defect overlaps its images, so this value depends on the cell's size. In r²SCAN+rVV10 it moves by -0.18 eV from Γ to the zone's boundary."]}}, {"transition": "(+1/0)", "caution": "Some of these results are doubtful; see the notes after them.", "from_the_vacuum_eV": {"HSE06": -4.82, "screened hybrid": -4.82, "r²SCAN+rVV10": -4.81, "rev-vdW-DF2": -4.74, "r²SCAN+rVV10 with spin–orbit coupling": -4.81}, "above_the_valence_band_eV": {"HSE06": 0.29, "screened hybrid": 0.69, "r²SCAN+rVV10": 0.18, "rev-vdW-DF2": -0.03, "r²SCAN+rVV10 with spin–orbit coupling": 0.16}, "below_the_conduction_band_eV": {"HSE06": 1.61, "screened hybrid": 1.96, "r²SCAN+rVV10": 1.43, "rev-vdW-DF2": 1.22, "r²SCAN+rVV10 with spin–orbit coupling": 1.41}, "notes_on_the_results": {"caution": ["At the charge 0 the same atoms were 0.2 eV lower as another defect, in r²SCAN+rVV10, which isn't counted."]}}, {"transition": "(0/-1)", "caution": "Some of these results are doubtful; see the notes after them.", "from_the_vacuum_eV": {"HSE06": -4.13, "screened hybrid": -4.33, "r²SCAN+rVV10": -4.23, "rev-vdW-DF2": -4.11, "r²SCAN+rVV10 with spin–orbit coupling": -4.23}, "above_the_valence_band_eV": {"HSE06": 0.99, "screened hybrid": 1.18, "r²SCAN+rVV10": 0.76, "rev-vdW-DF2": 0.61, "r²SCAN+rVV10 with spin–orbit coupling": 0.74}, "below_the_conduction_band_eV": {"HSE06": 0.92, "screened hybrid": 1.47, "r²SCAN+rVV10": 0.85, "rev-vdW-DF2": 0.58, "r²SCAN+rVV10 with spin–orbit coupling": 0.83}, "notes_on_the_results": {"caution": ["At the charge 0 the same atoms were 0.2 eV lower as another defect, in r²SCAN+rVV10, which isn't counted."]}}, {"transition": "(-1/-2)", "from_the_vacuum_eV": {"HSE06": -3.72, "screened hybrid": -3.65, "r²SCAN+rVV10": -3.62, "r²SCAN+rVV10 with spin–orbit coupling": -3.62}, "above_the_valence_band_eV": {"HSE06": 1.39, "screened hybrid": 1.87, "r²SCAN+rVV10": 1.37, "r²SCAN+rVV10 with spin–orbit coupling": 1.35}, "below_the_conduction_band_eV": {"HSE06": 0.52, "screened hybrid": 0.79, "r²SCAN+rVV10": 0.24, "r²SCAN+rVV10 with spin–orbit coupling": 0.22}}], "agreement_of_the_methods": "HSE06, r²SCAN+rVV10 and rev-vdW-DF2 agree on the sign of the formation energy from the elements, and span 0.13 eV, or 3% of the largest. HSE06, screened hybrid, r²SCAN+rVV10 and rev-vdW-DF2 agree on its charge at mid-gap, though a level lies close to there. From the vacuum, the 4 functionals' (+2/+1) levels span 0.58 eV, or 30% of HSE06's gap. From the vacuum, the 4 functionals' (+1/0) levels span 0.08 eV, or 4% of HSE06's gap. From the vacuum, the 4 functionals' (0/-1) levels span 0.22 eV, or 12% of HSE06's gap. From the vacuum, the 3 functionals' (-1/-2) levels span 0.10 eV, or 5% of HSE06's gap.", "states": [{"charge": 2, "method": "HSE06", "net_spin_μB": 0, "structure": "One C lies 0.89 Å inwards and 0.58 Å sideways from a site of Ge, with 3 Se at 1.84 and 1.87 (×2) Å. Around a taken site of Ge, Se–Se has closed from 3.80 to 3.15 Å and Se–Se has closed from 3.79 to 3.25 Å (×2).", "Bader_charges_e": ["C -0.69"], "one_electron_levels_in_the_gap_eV": {"HSE06": ["0.69: empty, 41% on Se, 32% on Ge, 27% on C"], "r²SCAN+rVV10 with spin–orbit coupling": ["0.33 (×2): empty"]}, "charge_correction_eV": 2.26, "nearest_atoms": ["C 0.00 0.00 0.28", "Se 0.00 1.10 -1.21", "Se -1.57 -0.76 0.94", "Se 1.57 -0.75 0.95", "Ge 1.91 -1.73 -1.51", "Ge -1.91 -1.73 -1.51", "Se 1.86 3.46 1.17", "Se -1.86 3.46 1.17", "Se 0.00 -3.38 -1.31", "Ge 3.83 0.94 1.06", "Ge -3.83 0.94 1.06"]}, {"charge": 1, "method": "HSE06", "net_spin_μB": 1, "structure": "One C lies 0.82 Å inwards and 0.55 Å sideways from a site of Ge, with 3 Se at 1.90 Å. Around a taken site of Ge, Se–Se has closed from 3.80 to 3.18 Å and Se–Se has closed from 3.79 to 3.29 Å (×2). The sheet bends by 0.2 Å across the cell.", "largest_moments_μB": ["C 0.48", "Se 0.11", "Se 0.06", "Se 0.06"], "Bader_charges_e": ["C -0.66"], "one_electron_levels_in_the_gap_eV": {"HSE06": ["1.33: down, empty, 38% on Ge, 31% on C, 31% on Se"], "r²SCAN+rVV10 with spin–orbit coupling": ["0.92: empty"]}, "charge_correction_eV": 0.57, "nearest_atoms": ["C 0.00 0.00 0.28", "Se 0.00 1.09 -1.27", "Se -1.59 -0.91 0.80", "Se 1.59 -0.91 0.80", "Ge -1.88 -1.85 -1.60", "Ge 1.88 -1.85 -1.60", "Se 1.87 3.42 1.08", "Se -1.87 3.42 1.08", "Ge -3.71 0.80 1.03", "Ge 3.72 0.79 1.03", "Ge 1.88 2.95 -1.37", "Ge -1.88 2.95 -1.37"]}, {"charge": 0, "method": "HSE06", "net_spin_μB": 0, "structure": "One C lies 1.43 Å inwards and 0.91 Å sideways from a site of Ge, with 3 Se at 1.96 (×2) and 1.99 Å and 1 Ge at 2.10 Å. Around a taken site of Ge, Se–Se has closed from 3.80 to 3.18 Å. Of the host's atoms, these have drawn apart: Ge–Se from 2.57 to 3.28 Å. The sheet bends by 0.5 Å across the cell.", "Bader_charges_e": ["C -0.79"], "one_electron_levels_in_the_gap_eV": {"HSE06": [], "r²SCAN+rVV10 with spin–orbit coupling": []}, "nearest_atoms": ["C 0.03 -0.45 -0.52", "Se -1.64 -1.09 0.29", "Se -0.04 1.20 -1.58", "Se 1.49 -0.85 0.78", "Ge 1.33 -1.69 -1.61", "Ge -2.01 -2.21 -1.95", "Se 1.86 3.32 0.98", "Se -1.92 3.34 0.99", "Se -0.10 -3.80 -1.48", "Ge -3.68 0.64 0.75", "Ge 3.70 0.63 0.86"], "next_states_found": [{"higher_by_eV": {"HSE06": 0.08}, "net_spin_μB": 0, "structure": "One C lies 1.77 Å inwards and 1.07 Å sideways from a site of Ge, with 2 Se at 1.80 and 1.87 Å and 1 Ge at 2.07 Å. From it, that site's other neighbours are 1 Se at 4.10 Å. Around a taken site of Ge, Se–Se has closed from 3.79 to 3.11 Å. Of the host's atoms, these have drawn apart: Ge–Se from 2.57 to 3.18 Å. The sheet bends by 0.4 Å across the cell."}, {"higher_by_eV": {"HSE06": 0.31}, "net_spin_μB": 0, "structure": "One C lies 0.51 Å inwards and 0.35 Å sideways from a site of Ge, with 3 Se at 1.99 Å. Around a taken site of Ge, Se–Se has closed from 3.80 to 3.15 Å and Se–Se has closed from 3.79 to 3.24 Å (×2). The sheet bends by 0.2 Å across the cell."}]}, {"charge": -1, "method": "HSE06", "net_spin_μB": 1, "structure": "One C lies 1.82 Å inwards and 1.08 Å sideways from a site of Ge, with 2 Se at 1.88 and 1.90 Å and 1 Ge at 1.99 Å. From it, that site's other neighbours are 1 Se at 4.21 Å. Around a taken site of Ge, Se–Se has closed from 3.79 to 3.20 Å. Of the host's atoms, these have drawn apart: Ge–Se from 2.57 to 3.16 Å. The sheet bends by 0.4 Å across the cell.", "largest_moments_μB": ["C 0.51", "Se 0.13", "Se 0.07", "Ge 0.05"], "Bader_charges_e": ["C -0.84"], "one_electron_levels_in_the_gap_eV": {"HSE06": ["0.15: up, filled, 48% on Se, 30% on C, 22% on Ge", "1.78: down, empty, 42% on Ge, 32% on Se, 26% on C"], "r²SCAN+rVV10 with spin–orbit coupling": ["0.27: filled", "1.46: empty"]}, "charge_correction_eV": 0.56, "nearest_atoms": ["C 0.50 0.19 -0.79", "Se -0.89 -0.20 -1.98", "Se 1.15 -1.28 0.23", "Ge 1.34 1.93 -1.29", "Se -2.50 -2.24 0.87", "Se -2.25 2.35 0.75", "Se 3.54 0.64 -1.52", "Ge 1.41 -2.63 -1.95", "Ge 3.36 -0.02 0.86", "Se 1.51 2.73 1.14", "Ge -2.49 1.84 -1.72", "Ge -4.29 -0.49 1.02"], "next_states_found": [{"higher_by_eV": {"HSE06": 0.22}, "net_spin_μB": 1, "structure": "One C lies 2.13 Å inwards and 0.85 Å sideways from a site of Ge, with 2 Se at 1.92 and 1.97 Å and 2 Ge at 2.05 and 2.07 Å. From it, that site's other neighbours are 1 Se at 3.58 Å. Of the host's atoms, these have drawn apart: Ge–Se from 2.57 to 3.14 Å and Ge–Se from 2.57 to 3.23 Å. The sheet bends by 0.4 Å across the cell."}, {"higher_by_eV": {"HSE06": 1.03}, "net_spin_μB": 1, "structure": "One C lies 1.52 Å inwards and 1.06 Å sideways from a site of Ge, with 3 Se at 1.96, 1.98 and 2.03 Å and 1 Ge at 2.06 Å. Around a taken site of Ge, Se–Se has closed from 3.80 to 3.20 Å and Se–Se has closed from 3.79 to 3.30 Å. Of the host's atoms, these have drawn apart: Ge–Se from 2.57 to 3.28 Å. The sheet bends by 0.5 Å across the cell."}]}, {"charge": -2, "method": "HSE06", "net_spin_μB": 0, "structure": "One C lies 2.04 Å inwards and 0.89 Å sideways from a site of Ge, with 2 Se at 1.93 and 1.97 Å and 2 Ge at 2.05 Å. From it, that site's other neighbours are 1 Se at 3.48 Å. Of the host's atoms, these have drawn together: Ge–Se from 3.45 to 2.69 Å. Of the host's atoms, these have drawn apart: Ge–Se from 2.57 to 3.13 Å, Ge–Se from 2.57 to 3.25 Å and Ge–Se from 2.57 to 3.57 Å. The sheet bends by 0.5 Å across the cell.", "Bader_charges_e": ["C -1.03"], "one_electron_levels_in_the_gap_eV": {"HSE06": [], "r²SCAN+rVV10 with spin–orbit coupling": ["0.13 (×2): filled"]}, "charge_correction_eV": 2.2, "nearest_atoms": ["C 0.18 -0.41 -1.08", "Se 1.24 -0.65 0.55", "Se -0.09 1.30 -1.94", "Ge 1.66 -1.66 -1.74", "Ge -1.54 -1.51 -1.31", "Se -2.22 -1.67 1.10", "Se -0.02 -3.60 -1.42", "Se -2.04 3.20 0.96", "Se 1.74 3.29 0.81", "Ge 3.51 0.61 0.68", "Ge -4.00 0.12 1.15", "Ge 1.79 3.04 -1.69", "Se 3.63 1.27 -1.72"], "next_states_found": [{"higher_by_eV": {"HSE06": 0.25}, "net_spin_μB": 0, "structure": "One Se lies 1.31 Å inwards and 0.23 Å sideways from a site of Se, with 1 C at 1.93 Å and 2 Ge at 2.58 and 2.61 Å. One C lies 0.33 Å from the sheet's middle plane, in a hollow, with 2 Se at 1.93 and 2.00 Å and 2 Ge at 2.03 and 2.05 Å. A site of Ge is empty, and around it Se–Se is 4.00 Å, against 3.80 Å in the perfect sheet. Those two sites are 2.53 Å apart. Of the host's atoms, these have drawn together: Ge–Se from 3.45 to 2.73 Å. Of the host's atoms, these have drawn apart: Ge–Se from 2.57 to 3.23 Å and Ge–Se from 2.57 to 3.55 Å. The sheet bends by 0.4 Å across the cell."}]}], "lowest_neutral_shapes_of_the_search": [{"method": "r²SCAN+rVV10, roughly, in the small cell", "above_the_lowest_eV": 0.0, "net_spin_μB": 0, "structure": "One C lies 1.35 Å inwards and 0.97 Å sideways from a site of Ge, with 3 Se at 1.98 (×2) and 2.01 Å and 1 Ge at 2.10 Å. Around a taken site of Ge, Se–Se has closed from 3.77 to 3.22 Å. Of the host's atoms, these have drawn apart: Ge–Se from 2.56 to 3.14 Å. The sheet bends by 0.2 Å across the cell."}, {"method": "r²SCAN+rVV10, roughly, in the small cell", "above_the_lowest_eV": 0.06, "net_spin_μB": 0, "structure": "One C lies 1.64 Å inwards and 1.06 Å sideways from a site of Ge, with 2 Se at 1.81 and 1.88 Å and 1 Ge at 2.04 Å. From it, that site's other neighbours are 1 Se at 4.04 Å. Around a taken site of Ge, Se–Se has closed from 3.78 to 3.11 Å. Of the host's atoms, these have drawn apart: Ge–Se from 2.56 to 3.14 Å. The sheet bends by 0.2 Å across the cell."}, {"method": "r²SCAN+rVV10, roughly, in the small cell", "above_the_lowest_eV": 0.11, "net_spin_μB": 0, "structure": "One C lies 0.47 Å inwards and 0.31 Å sideways from a site of Ge, with 3 Se at 2.01 (×2) and 2.03 Å. Around a taken site of Ge, Se–Se has closed from 3.77 to 3.17 Å and Se–Se has closed from 3.78 to 3.28 Å (×2)."}, {"method": "r²SCAN+rVV10, roughly, in the small cell", "above_the_lowest_eV": 0.12, "net_spin_μB": 0, "structure": "One Se lies 1.43 Å inwards and 0.22 Å sideways from a site of Se, with 1 C at 1.95 Å and 2 Ge at 2.62 Å. One C lies 1.13 Å inwards and 1.13 Å sideways from a site of Ge, with 3 Se at 1.95, 2.00 and 2.05 Å and 1 Ge at 2.09 Å. Those two sites are 2.53 Å apart. Of the host's atoms, these have drawn apart: Ge–Se from 2.56 to 3.28 Å. The sheet bends by 0.2 Å across the cell."}], "the_same_neutral_atoms_as_another_defect": {"lower_by_eV": {"HSE06": -0.06, "r²SCAN+rVV10": 0.16}, "method": "HSE06", "net_spin_μB": 0, "structure": "One Se lies 0.73 Å outwards and 1.13 Å sideways from a site of Se, with 1 C at 1.78 Å and 1 Ge at 2.49 Å. From it, that site's other neighbours are 2 Ge at 3.25 and 3.46 Å. One C lies 0.64 Å inwards and 0.24 Å sideways from a site of Se, with 1 Se at 1.78 Å and 2 Ge at 2.02 and 2.13 Å. A site of Ge is empty, and around it Se–Se is 3.71 Å, against 3.79 Å in the perfect sheet. Those two sites are 2.57 Å apart. The sheet bends by 0.2 Å across the cell."}, "run_times": ["r²SCAN+rVV10 single point in our DFT code (48 atoms): 20 s on 4 vCPUs (AMD EPYC).", "r²SCAN+rVV10 rough relaxations of the search, up to eight in turn, in our DFT code, 19 runs (48 atoms): 64 to 2,100 s each on 4 vCPUs (AMD EPYC 9755).", "relaxations with a learned potential, and not DFT (48 atoms): 6 s on one shared H100.", "r²SCAN+rVV10 single point in our DFT code, 7 runs (100 atoms): 39 to 199 s each on 16 vCPUs (AMD EPYC, AMD EPYC 9755, Intel Xeon Platinum 8488C).", "r²SCAN+rVV10 relaxation in our DFT code, 13 runs (100 atoms): 147 to 638 s each on 16 vCPUs (AMD EPYC 9755).", "HSE06 single point in our DFT code (100 atoms): 10 s on one H200.", "HSE06 relaxation in our DFT code, 20 runs (100 atoms): 14 to 33 s each on one H100.", "r²SCAN+rVV10 search for a lower electronic state in our DFT code, 7 runs (100 atoms): 323 to 568 s each on 16 vCPUs (AMD EPYC 9755).", "HSE06 search for a lower electronic state in our DFT code, 7 runs (100 atoms): 32 to 45 s each on one H100.", "screened hybrid single point in our DFT code (100 atoms): 30 s on one H200.", "screened hybrid single point with a search for a lower electronic state in our DFT code, 5 runs (100 atoms): 46 to 113 s each on one H100.", "rev-vdW-DF2 single point in our DFT code (100 atoms): 35 s on 16 vCPUs (AMD EPYC).", "rev-vdW-DF2 relaxation with a search for a lower electronic state in our DFT code, 5 runs (100 atoms): 154 to 445 s each on 16 vCPUs (AMD EPYC 9755).", "r²SCAN+rVV10 spin–orbit single point in our DFT code (100 atoms): 13 s on one H200.", "r²SCAN+rVV10 spin–orbit single point with a search for a lower electronic state in our DFT code, 5 runs (100 atoms): 14 to 39 s each on one H100."]}